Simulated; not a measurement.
{"formula": "C28H34CdN6O10", "space_group": "P-1", "property": "Bader charges", "method": {"name": "r²SCAN+rVV10, with Bader's analysis of the density", "program": "our DFT code", "known_error": "In our tests on over 100 crystals, our DFT code's and VASP's mean charges of an element differed by 0.01 e in the median, and by about 0.3 e at most, in perchlorates, where our DFT code's match a calculation with all the electrons."}, "notes": ["Sites are numbered by element in the order of the structure's list, and are given only where an element's atoms differ by 0.05 e or more.", "A Bader charge is not an oxidation state: in a salt it's usually smaller, and in an alloy it also counts how the atoms share the space.", "Our own script averages the atoms' charges, and gives any maximum of the density on a bond between two like atoms of a non-metal or metalloid to those atoms.", "The remaining notes are on the crystal's structure and ground state.", "The gap in r²SCAN+rVV10 is typically 20 to 30% too narrow, by our tests."], "structure": {"cell": {"a": 5.626, "b": 9.519, "c": 13.87, "alpha": 75.02, "beta": 89.6, "gamma": 84.14}, "sites": [["N", "2i", 0.109, 0.8123, 0.139], ["N", "2i", 0.2655, 0.4383, 0.3729], ["N", "2i", 0.3643, 0.9763, 0.3919], ["H", "2i", 0.0165, 0.7648, 0.7266], ["H", "2i", 0.0713, 0.0776, 0.683], ["H", "2i", 0.0779, 0.3073, 0.5445], ["H", "2i", 0.1257, 0.4908, 0.7332], ["H", "2i", 0.13, 0.1261, 0.3617], ["H", "2i", 0.1438, 0.3632, 0.3752], ["H", "2i", 0.2111, 0.2696, 0.874], ["H", "2i", 0.2084, 0.4587, 0.1232], ["H", "2i", 0.197, 0.8381, 0.5068], ["H", "2i", 0.2268, 0.8605, 0.8835], ["H", "2i", 0.2849, 0.4813, 0.94], ["H", "2i", 0.4357, 0.8772, 0.1667], ["H", "2i", 0.4362, 0.9019, 0.7179], ["H", "2i", 0.4685, 0.8926, 0.9298], ["H", "2i", 0.4562, 0.3261, 0.1536], ["H", "2i", 0.4611, 0.647, 0.0263], ["H", "2i", 0.4503, 0.3376, 0.692], ["Cd", "1a", 0, 0, 0], ["C", "2i", 0.0037, 0.5879, 0.2458], ["C", "2i", 0.0445, 0.289, 0.8317], ["C", "2i", 0.154, 0.2548, 0.0955], ["C", "2i", 0.223, 0.5653, 0.2978], ["C", "2i", 0.2292, 0.1005, 0.6389], ["C", "2i", 0.233, 0.2267, 0.5621], ["C", "2i", 0.3158, 0.7928, 0.1904], ["C", "2i", 0.3136, 0.3733, 0.0973], ["C", "2i", 0.3598, 0.8536, 0.4647], ["C", "2i", 0.3805, 0.6729, 0.2697], ["C", "2i", 0.426, 0.4384, 0.9972], ["C", "2i", 0.4339, 0.0023, 0.6588], ["C", "2i", 0.4435, 0.2509, 0.5096], ["C", "2i", 0.469, 0.3873, 0.4303], ["O", "2i", 0.0131, 0.2143, 0.3451], ["O", "2i", 0.044, 0.7439, 0.8619], ["O", "2i", 0.2311, 0.1589, 0.0504], ["O", "2i", 0.3087, 0.9369, 0.9031], ["O", "2i", 0.3452, 0.5542, 0.58]], "relaxed_in": "r²SCAN+rVV10", "starting_structure": "a measured one from the Crystallography Open Database"}, "values": {"mean_charges_e": {"N": -1.34, "H": 0.23, "Cd": 1.36, "C": 0.41, "O": -1.26}, "charges_of_unlike_sites_e": {"H1": 0.61, "H2": 0.09, "H3": 0.1, "H4": 0.11, "H5": 0.62, "H6": 0.52, "H7": 0.09, "H8": 0.03, "H9": 0.12, "H10": 0.64, "H11": 0.01, "H12": 0.1, "H13": 0.07, "H14": 0.63, "H15": 0.03, "H16": 0.0, "H17": 0.12, "C1": -0.02, "C2": 0.52, "C3": 1.69, "C4": 0.44, "C5": -0.01, "C6": -0.03, "C7": 0.52, "C8": -0.01, "C9": 0.56, "C10": -0.01, "C11": 0.03, "C12": 0.56, "C13": -0.03, "C14": 1.53, "O1": -1.26, "O2": -1.28, "O3": -1.28, "O4": -1.27, "O5": -1.22}, "mean_basin_volumes_Å3": {"N": 14.5, "H": 4.9, "Cd": 14.8, "C": 9.2, "O": 17.6}}, "ground_state": {"method": "r²SCAN+rVV10", "program": "our DFT code", "energy_above_hull_meV_per_atom": 151, "magnetic_order": "none"}, "run_times": {"this_property": ["Our DFT code, r²SCAN+rVV10 single point with Bader charges (79 atoms, 72 k-points): 56 s on 16 vCPUs (AMD EPYC)."]}}